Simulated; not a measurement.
{"formula": "CsTi3Bi5", "space_group": "P6/mmm", "property": "relaxed structure and ground state", "method": {"name": "PBE", "program": "dft", "in_general": "The crystal is relaxed with density functional theory in a plane-wave PAW code, using PBE, a GGA functional, with spin. DFT starts from a learned potential's guess (PET-MAD or PET-OMat) where that lies near the starting structure, and from the starting structure too where the guess goes far. A few collinear magnetic orders are tried wherever a moment survives, and the relaxation keeps the starting symmetry unless such an order lowers it. All this is at 0 K, for perfectly ordered crystals, without zero-point energy, spin–orbit coupling, a Hubbard U or long-range dispersion forces."}, "structure": {"cell": {"a": 5.819, "c": 9.984}, "sites": [["Cs", "1a", 0, 0, 0], ["Ti", "3g", 0.5, 0, 0.5], ["Bi", "1b", 0, 0, 0.5], ["Bi", "4h", "1/3", "2/3", 0.2539]], "relaxed_in": "PBE", "starting_structure": "a calculated one from the Open Quantum Materials Database", "before_relaxation": {"space_group": "P6/mmm", "cell": {"a": 5.799, "c": 9.372}, "sites": [["Cs", "1a", 0, 0, 0], ["Ti", "3g", 0.5, 0, 0.5], ["Bi", "1b", 0, 0, 0.5], ["Bi", "4h", "1/3", "2/3", 0.2387]]}}, "values": {"volume_Å3_per_atom": 32.53, "density_g_per_cm3": 7.49, "formation_energy_eV_per_atom": -0.322, "band_gap_eV": 0.0, "magnetic_order": "none"}, "notes_on_the_results": {"notes": ["Relaxed CsTi₃Bi₅: space group P6/mmm, 9 atoms in the primitive cell, 32.53 Å³ per atom, 7.49 g/cm³", "Neighbours: Cs has 12 Bi at 4.21 Å [2 more Bi at 4.99 Å]. Ti has 4 Ti at 2.91 Å and 6 Bi (2 at 2.91 and 4 at 2.98 Å). Bi1 has 6 Ti at 2.91 Å. Bi2 has 3 Ti at 2.98 Å, 3 Bi at 3.36 Å and 3 Cs at 4.21 Å [3 more Bi at 4.16 Å].", "Formation energy: −0.322 eV per atom, from bcc Cs (space group Im-3m), hcp Ti (space group P6_3/mmc) and rhombohedral Bi (space group R-3m).", "Magnetism: no moments. No lower state came from starting with parallel or opposed spins.", "Band gap (PBE): none, so it is a metal. The density of states at the Fermi level, averaged over about 0.1 eV, is 0.58 per eV per atom."]}, "run_times": {"this_calculation": ["The learned potential PET-MAD, first guess at the structure, which DFT may not use (9 atoms): 19 s on 4 vCPUs (AMD EPYC).", "PBE single point, 10 runs: from 14 s (9 atoms, 48 k-points, spin-polarised) to 82 s (18 atoms, 72 k-points, spin-polarised, light settings) on 4 vCPUs (Intel Xeon), summing to 5.8 min.", "PBE relaxation (9 atoms, 196 k-points, 6 steps): 45 s on 4 vCPUs (Intel Xeon).", "PBE single point with band energies (9 atoms, 196 k-points, bands at 88 k-points): 42 s on 4 vCPUs (Intel Xeon).", "Together these used 30 vCPU-minutes."]}}